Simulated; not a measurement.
{"formula": "C17H16Cl2N2", "space_group": "P-1", "property": "relaxed structure and formation energy", "method": {"name": "r²SCAN+rVV10", "program": "dft", "known_error": "On molecular and organic crystals with hydrogen in our tests, none with a Hubbard U, it put 14 formation energies 0.1 eV per atom below their measured enthalpies, and made volumes 5% too small, on average. Its competing phases and elements may have used any of our builds. Put on one zero, their energies agreed within 0.13 meV per atom in nine of ten, but about one magnetic run in fifty ended in another state."}, "notes": ["The hull is built from a list of measured and predicted phases of these elements, in the same method. Most of those were relaxed by a learned potential and then loosely by DFT, which in a few left the potential's cell as it was.", "The formation energy leaves out zero-point energy, which matters with so much hydrogen.", "The cohesive energy is relative to free atoms, and not to free molecules.", "An organic compound can lie far above the hull and still keep, since its bonds change only over high barriers.", "The groups are judged by their atoms' distances, and leave out bonds to metals.", "A label such as C1 counts that element's sites, in the structure's order.", "The formation energy is relative to graphite, H₂ molecules, N₂ molecules and Cl₂ molecules.", "Our list of phases has no other structure of this formula, so none was compared.", "In a crystal of molecules, the gap in r²SCAN+rVV10 was typically 35 to 45% narrower than by G₀W₀ in our tests."], "structure": {"cell": {"a": 7.412, "b": 9.137, "c": 11.779, "alpha": 81.77, "beta": 71.97, "gamma": 82.69}, "sites": [["C", "2i", -0.0134, 0.172, 0.3658], ["C", "2i", 0.0626, 0.7246, 0.5511], ["C", "2i", 0.063, 0.2913, 0.5113], ["C", "2i", 0.0763, 0.7194, 0.1331], ["C", "2i", 0.1194, 0.8643, 0.0906], ["C", "2i", 0.1619, 0.0893, 0.34], ["C", "2i", 0.1837, 0.6061, 0.0684], ["C", "2i", 0.2397, 0.2074, 0.4886], ["C", "2i", 0.2669, 0.8969, 0.9857], ["C", "2i", 0.2884, 0.1095, 0.4007], ["C", "2i", 0.3006, 0.0524, 0.945], ["C", "2i", 0.3333, 0.6347, 0.9643], ["C", "2i", 0.3748, 0.78, 0.9236], ["C", "2i", 0.3778, 0.2214, 0.5512], ["C", "2i", 0.4391, 0.2544, 0.8224], ["C", "2i", 0.4542, 0.5323, 0.3326], ["C", "2i", 0.497, 0.307, 0.6885], ["H", "2i", 0.0405, 0.3047, 0.7863], ["H", "2i", 0.0269, 0.3708, 0.5767], ["H", "2i", 0.0348, 0.9543, 0.1391], ["H", "2i", 0.1967, 0.6567, 0.5376], ["H", "2i", 0.2018, 0.0122, 0.2726], ["H", "2i", 0.212, 0.1317, 1.0062], ["H", "2i", 0.3086, 0.3196, 0.8691], ["H", "2i", 0.3408, 0.5201, 0.2942], ["H", "2i", 0.4158, 0.5439, 0.9166], ["H", "2i", 0.3763, 0.7649, 0.3546], ["H", "2i", 0.428, 0.0485, 0.378], ["H", "2i", 0.4066, 0.4947, 0.4284], ["H", "2i", 0.4204, 0.5406, 0.7082], ["H", "2i", 0.4914, 0.8041, 0.8431], ["H", "2i", 0.4466, 0.7229, 0.1435], ["H", "2i", 0.5185, 0.1619, 0.5158], ["N", "2i", 0.3426, 0.2982, 0.6388], ["N", "2i", 0.4205, 0.0961, 0.8463], ["Cl", "2i", 0.1293, 0.4246, 0.1202], ["Cl", "2i", 0.1735, 0.8494, 0.7101]], "relaxed_in": "r²SCAN+rVV10", "before_relaxation": {"source": "a measured one from the Crystallography Open Database", "space_group": "P-1", "cell": {"a": 7.731, "b": 9.301, "c": 11.97, "alpha": 81.03, "beta": 72.35, "gamma": 82.34}, "sites": [["C", "2i", 0.0023, 0.1751, 0.3695], ["C", "2i", 0.0465, 0.73, 0.5471], ["C", "2i", 0.0743, 0.2858, 0.5139], ["C", "2i", 0.087, 0.7247, 0.129], ["C", "2i", 0.1256, 0.8667, 0.0877], ["C", "2i", 0.171, 0.0992, 0.3422], ["C", "2i", 0.1868, 0.615, 0.0679], ["C", "2i", 0.2447, 0.2087, 0.4899], ["C", "2i", 0.2647, 0.8997, 0.9843], ["C", "2i", 0.2921, 0.1177, 0.4023], ["C", "2i", 0.3004, 0.0522, 0.9424], ["C", "2i", 0.3261, 0.6438, 0.9657], ["C", "2i", 0.3641, 0.7859, 0.9251], ["C", "2i", 0.3769, 0.2224, 0.5533], ["C", "2i", 0.4342, 0.2509, 0.8212], ["C", "2i", 0.4656, 0.5397, 0.3314], ["C", "2i", 0.4896, 0.3019, 0.6909], ["H", "2i", 0.0061, 0.2962, 0.8021], ["H", "2i", 0.0407, 0.3487, 0.5717], ["H", "2i", 0.0578, 0.9419, 0.1293], ["H", "2i", 0.16, 0.6766, 0.5316], ["H", "2i", 0.2036, 0.0365, 0.2844], ["H", "2i", 0.2351, 0.1228, 0.9901], ["H", "2i", 0.3198, 0.3043, 0.8584], ["H", "2i", 0.3707, 0.5309, 0.2972], ["H", "2i", 0.3935, 0.5679, 0.9248], ["H", "2i", 0.4027, 0.7596, 0.3483], ["H", "2i", 0.4078, 0.0679, 0.3833], ["H", "2i", 0.4254, 0.5097, 0.4149], ["H", "2i", 0.4276, 0.5214, 0.7038], ["H", "2i", 0.4585, 0.8057, 0.8565], ["H", "2i", 0.4744, 0.7274, 0.145], ["H", "2i", 0.4938, 0.1765, 0.5272], ["N", "2i", 0.341, 0.2925, 0.6406], ["N", "2i", 0.4132, 0.0945, 0.8465], ["Cl", "2i", 0.1371, 0.4361, 0.1201], ["Cl", "2i", 0.1517, 0.8453, 0.7058]]}}, "values": {"formation_energy_eV_per_atom": -0.032, "energy_above_hull_meV_per_atom": 267, "cohesive_energy_eV_per_atom": 4.91, "band_gap_eV": 3.21, "gap_is_direct": false, "least_direct_gap_eV": 3.27, "density_g_per_cm3": 1.42, "volume_Å3_per_atom": 10.11, "magnetic_order": "none", "covalent_groups_of_non_metals_per_formula_unit": {"C17H16Cl2N2": 1}, "dimensions_of_bonding": 0, "is_polar": false, "nearest_neighbours_Å": {"C–H": 1.08, "C–N": 1.27, "C–C": 1.38, "C–Cl": 1.74}, "neighbours": {"C1 and C7": "2 C at 1.39 Å (122° apart) and 1 Cl at 1.74 Å", "C2, C3, C4, C5, C6, C10, C12 and C13": "1 H at 1.08 to 1.09 Å and 2 C at 1.38 to 1.40 Å (C–C–C 118 to 121°)", "C8 and C9": "3 C at 1.40 to 1.46 Å", "C11 and C14": "1 H at 1.10 Å, 1 N at 1.27 Å and 1 C at 1.46 Å (N–C–C 124°)", "C15": "2 H at 1.10 Å (108° apart), 1 N at 1.45 Å and 1 C at 1.52 Å (N–C–C 112°)", "C16": "3 H at 1.09 Å and 1 C at 1.52 Å", "C17": "1 H at 1.10 Å, 1 N at 1.45 Å and 2 C at 1.52 Å", "H1, H2, H3, H4, H5, H6, H7, H8, H9, H10, H11, H12, H13, H14, H15 and H16": "1 C at 1.08 to 1.10 Å", "N1 and N2": "2 C (1 at 1.27 and 1 at 1.45 Å) (116 to 117° apart)", "Cl1 and Cl2": "1 C at 1.74 Å"}, "lowest_mixture_of_other_formulas": [{"formula": "C", "share_of_atoms": 0.405}, {"formula": "NH4Cl", "space_group": "P-43m", "share_of_atoms": 0.324, "formation_energy_eV_per_atom": -0.706, "structure_is_from": "the Materials Project"}, {"formula": "CH4", "space_group": "I-43m", "share_of_atoms": 0.27, "formation_energy_eV_per_atom": -0.258, "structure_is_from": "the Materials Project"}], "energy_above_that_mixture_meV_per_atom": 267}, "measured": ["Measured at 298 K: a = 7.731 Å, b = 9.301 Å, c = 11.970 Å, α = 81.03°, β = 72.35° and γ = 82.34° (Yang et al., Acta Crystallographica E, 2007; COD 2211700). The relaxed volume is 7.3% smaller. In the measured cell, the relaxed fractional coordinates put every atom but H within 0.20 Å of its measured place, and every H within 0.34 Å. A measured place of H is often rough, above all where it was found with X-rays, which hardly see H and put it too near the atom that it is bonded to."], "notes_on_the_results": {"notes": ["DFT reaches this structure both by itself and after a learned potential has taken the relaxation's first steps. No distortion of lower symmetry was looked for, except any that an order of spins or orbitals brings, so the crystal may be unstable against one.", "Its volume ends 7% smaller than in the measured structure from which it began. The calculation leaves out thermal and zero-point expansion.", "The strongest bonds, judged by their lengths, form separate C₁₇H₁₆N₂Cl₂ groups, and the shortest contact between those is H–H at 2.20 Å. Between atoms other than H it is C–C at 3.25 Å.", "No moments survive from a start with parallel spins.", "The band gap is indirect, from the zone-boundary point k = (0.5, 0.5, 0.5) to a point near k = (−0.07, 0.29, 0.5). The least direct gap lies at a point near k = (−0.19, 0.27, 0.27). Here k is in the reciprocal axes of the conventional cell."]}, "run_times": {"relaxation_and_ground_state": ["The learned potential PET-MAD, first guess at the structure, which DFT may not use (74 atoms): 26 s on 4 vCPUs (Intel Xeon).", "r²SCAN+rVV10 single point, 2 runs (74 atoms, 12 k-points, spin-polarised): 9 to 12 s each on 16 vCPUs (AMD EPYC).", "r²SCAN+rVV10 relaxation, 3 runs (74 atoms): from 19 s (12 k-points, 13 steps) to 42 s (60 k-points, 2 steps) on 16 vCPUs (AMD EPYC), summing to 89 s.", "r²SCAN+rVV10 single point with band energies, 3 runs (74 atoms, 12 k-points): from 29 s (bands at 45 k-points) to 49 s (bands at 95 k-points) on 16 vCPUs (Intel Xeon), summing to 2.0 min.", "Together these used 63 vCPU-minutes."]}}